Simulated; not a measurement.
{"formula": "RbPbPS4", "space_group": "P2_12_12_1", "property": "electronic permittivity and Born charges", "method": {"name": "HSE06 perturbation theory, with the ions held, on the structure from r²SCAN+rVV10", "program": "dft", "known_error": "In our tests of HSE06 on 19 crystals without moments, the electronic permittivity was typically 2% from the measured one, and at worst 35% too low."}, "notes": ["The indices and the reflectance, at normal incidence, hold well below the gap and above the vibrations, and the polarisability is by Clausius and Mossotti's relation. A single permittivity is a mean over directions, and the single index and the reflectance follow from the mean electronic permittivity. The principal indices are listed lowest first, and the birefringence is their spread.", "Tensors have x along a and y in the plane of a and b, and a Born tensor is that of the atom at its site's listed position, with a row for each direction of the field. An element's sites are numbered in the structure's order.", "The structure's stability wasn't tested in HSE06.", "The values leave out spin–orbit coupling.", "The remaining notes are on the crystal's structure and ground state.", "The gap in r²SCAN+rVV10 is typically 20 to 30% too narrow, by our tests.", "With spin–orbit coupling a gap in r²SCAN+rVV10 is usually too narrow, so it needn't be nearer the real one than the gap without."], "caution": "Some of these results are doubtful; see the notes after them.", "structure": {"cell": {"a": 6.435, "b": 6.712, "c": 17.191}, "sites": [["Rb", "4a", 0.0114, 0.0045, 0.0423], ["Pb", "4a", 0.2117, 0.5262, 0.7302], ["P", "4a", 0.2191, 0.0114, 0.3476], ["S", "4a", 0.0438, 0.5062, 0.0866], ["S", "4a", 0.098, 0.7502, 0.8745], ["S", "4a", 0.1114, 0.2411, 0.8675], ["S", "4a", 0.1511, 0.0336, 0.2304]], "relaxed_in": "r²SCAN+rVV10", "starting_structure": "a measured one from the Crystallography Open Database"}, "values": {"electronic_permittivity": 4.75, "refractive_index": 2.18, "principal_refractive_indices": [1.99, 2.229, 2.305], "birefringence": 0.315, "reflectance_below_the_gap": 0.137, "electronic_polarisability_Å3_per_formula_unit": 24.6, "electronic_permittivity_tensor": [[5.31, 0, 0], [0, 4.97, 0], [0, 0, 3.96]], "born_charges_e": [{"site": "Rb", "mean": 1.41, "tensor": [[1.17, -0.04, -0.1], [0, 1.26, 0.03], [-0.14, 0.02, 1.79]]}, {"site": "Pb", "mean": 3.28, "tensor": [[4.2, 0.01, 0.08], [-0.18, 3.39, 0.08], [-0.08, 0.22, 2.25]]}, {"site": "P", "mean": 2.34, "tensor": [[3.17, -0.29, 0.14], [-0.06, 2.62, -0.56], [-0.41, -0.06, 1.23]]}, {"site": "S1", "mean": -1.61, "tensor": [[-2.4, 0.03, 0.14], [0.19, -0.9, 0.03], [0.21, 0.04, -1.53]]}, {"site": "S2", "mean": -1.72, "tensor": [[-1.66, -0.1, 0.2], [-0.16, -2.22, -0.14], [-0.03, -0.06, -1.27]]}, {"site": "S3", "mean": -1.81, "tensor": [[-1.98, 0.17, -0.21], [0.26, -2.37, 0.06], [-0.17, 0, -1.09]]}, {"site": "S4", "mean": -1.89, "tensor": [[-2.5, -0.38, -0.25], [-0.41, -1.78, 0.41], [-0.04, 0.17, -1.39]]}]}, "ground_state": {"method": "r²SCAN+rVV10", "program": "dft", "energy_above_hull_meV_per_atom": 0, "magnetic_order": "none"}, "notes_on_the_results": {"notes": ["Those differ slightly, which adds to the error of any difference between the runs, and can by itself fail a check.", "The field's k-mesh was a little too coarse. So HSE06's response is corrected by two thirds of the change that r²SCAN shows from that mesh to a converged one, since HSE06's electronic permittivity changed by about that share in our tests. Uncorrected, the mean electronic permittivity is 4.71."]}, "run_times": {"this_property": ["HSE06 single point (28 atoms, 9 k-points): 59 s on 16 vCPUs (Intel Xeon).", "HSE06 DFPT permittivity and Born charges with their ground state (28 atoms, 9 k-points): 24 min on 32 vCPUs (Intel Xeon).", "r²SCAN DFPT permittivity and Born charges with their ground state (28 atoms, 9 k-points): 3.8 min on 16 vCPUs (Intel Xeon).", "r²SCAN DFPT permittivity and Born charges with their ground state (28 atoms, 24 k-points, further k-points of its own for the field's response): 49 s on 16 vCPUs (AMD EPYC).", "Together these used 14 vCPU-hours."]}}